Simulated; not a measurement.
{"series": "CH3CH2OH* → CH3CHOH* + H* on Ir(111)", "what_changes": "the layer that covers the face", "about": "These values are gathered from the members' own records, and the series may have further members that aren't given here. A pair of members is compared in the methods that have both. The methods disagree on it if two put it in opposite orders, each by more than any stated margin, and it's otherwise too close to tell if one is within that margin. Signs are counted likewise. A percentage is null where the mean size is within the margin. Agreement between methods doesn't show that they're right.", "quantities": [{"quantity": "the top above the free molecule, in eV", "methods_and_checks": ["Plane-wave PAW DFT. rev-vdW-DF2 made the structures and vibrations, from starts that learned potentials proposed, and r²SCAN+rVV10, optB88-vdW and RPBE are single points on those structures. optB88-vdW is close kin to rev-vdW-DF2, so their agreement shows little. RPBE has no dispersion, so it binds large fragments too weakly, to the slab and to each other. A star marks what is adsorbed. Energies are electronic, with no zero-point energy unless they say so. PET-MAD ran with D3 dispersion. A covered cell keeps its whole layer, and no barrier to getting through that is counted. Against 15 barriers of small molecules on Ru, Rh, Ir and NiAl, derived from measurements (three are those of functionals that match molecular beams, one of them RPBE), the mean absolute error was 0.41 eV (46% of the mean size) in rev-vdW-DF2, 0.50 (55%) in r²SCAN+rVV10, 0.35 (39%) in optB88-vdW and 0.16 (18%) in RPBE. On average rev-vdW-DF2 put the 7 from the gas 0.56 eV (77%) too low, the 5 splittings on the surface 0.29 eV (31%) too low and the 3 recombinations 0.28 eV (22%) too high. In rev-vdW-DF2, 29 differences between them of over 0.2 eV (0.87 on average) were 58% off, and 86% had the right sign. So rev-vdW-DF2 missed our pass mark (0.2 eV and 25%, with differences under 50% off and 85% right in sign). RPBE met it. Trends between faces are barely tested. No measured case had a halogen, a precursor or a large ligand, or was on Mo or a silicide. That check is of clean faces. Among spectators only two values were checked, water's binding among O on Ru and CO's barrier to burning among O on Rh (with 0.44 of a layer, against the measured 0.5), and the mean absolute error was 0.18 eV (20% of the mean size) in rev-vdW-DF2, 0.33 (37%) in r²SCAN+rVV10, 0.18 (21%) in optB88-vdW and 0.27 (30%) in RPBE. These are too few for a pass."], "members": [{"member": "none", "rev-vdW-DF2": -0.12, "r²SCAN+rVV10": -0.3, "optB88-vdW": -0.08, "RPBE": 0.72}, {"member": "(Cp)*, 3 in the cell, or 1.9 a nm² (Cp is cyclopentadienyl, C5H5)", "note": "Its own record lists doubts. ", "rev-vdW-DF2": 0.02, "r²SCAN+rVV10": -0.15, "optB88-vdW": 0.04, "RPBE": 1.01}, {"member": "(EtCp)*, 3 in the cell, or 1.9 a nm² (EtCp is ethylcyclopentadienyl, C7H9)", "note": "Its own record lists doubts.", "rev-vdW-DF2": 0.0, "r²SCAN+rVV10": -0.12, "optB88-vdW": -0.01, "RPBE": 0.7}, {"member": "(MeCp)*, 3 in the cell, or 1.9 a nm² (MeCp is methylcyclopentadienyl, C6H7)", "note": "Its own record lists doubts.", "rev-vdW-DF2": 0.02, "r²SCAN+rVV10": -0.15, "optB88-vdW": 0.0, "RPBE": 1.05}, {"member": "hfac*, 3 in the cell, or 1.9 a nm² (hfac is hexafluoroacetylacetonate, C5HO2F6)", "note": "Its own record lists doubts.", "rev-vdW-DF2": -0.07, "r²SCAN+rVV10": -0.36, "optB88-vdW": -0.12, "RPBE": 1.18}, {"member": "Me-amd*, 4 in the cell, or 2.5 a nm² (Me-amd is N,N'-dimethylacetamidinate, C4H9N2)", "note": "Its own record lists doubts.", "rev-vdW-DF2": 0.04, "r²SCAN+rVV10": -0.13, "optB88-vdW": 0.02, "RPBE": 1.34}, {"member": "CH2CHCH2*, 3 in the cell, or 2.9 a nm²", "note": "Its own record lists doubts.", "rev-vdW-DF2": 0.27, "r²SCAN+rVV10": 0.18, "optB88-vdW": 0.39, "RPBE": 1.8}, {"member": "PF3*, 3 in the cell, or 2.9 a nm²", "note": "Its own record lists doubts.", "rev-vdW-DF2": -0.16, "r²SCAN+rVV10": -0.32, "optB88-vdW": -0.18, "RPBE": 0.85}, {"member": "acac*, 5 in the cell, or 3.1 a nm² (acac is acetylacetonate, C5H7O2)", "note": "Its own record lists doubts. ", "r²SCAN+rVV10": 0.23, "optB88-vdW": 0.52, "RPBE": 2.17}, {"member": "CO*, 8 in the cell, or 7.8 a nm²", "note": "Its own record lists doubts. ", "r²SCAN+rVV10": 0.22, "optB88-vdW": 0.57, "RPBE": 2.11}, {"member": "F*, 12 in the cell, or 11.6 a nm²", "note": "Its own record lists doubts.", "rev-vdW-DF2": -1.44, "r²SCAN+rVV10": -1.83, "optB88-vdW": -1.45, "RPBE": -0.11}]}]}